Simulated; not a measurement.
{"formula": "C2O3F6", "space_group": "P-1", "property": "refractive index and optical absorption", "method": {"name": "r²SCAN+rVV10 by independent particles, moved to HSE06's gap, without excitons, local fields, phonons or spin–orbit coupling", "program": "dft", "known_error": "In our tests on three crystals of molecules or rare-gas atoms the refractive index was 6 to 9% too high, partly because their relaxed cells are denser than the measured ones."}, "notes": ["Local fields, which are strong in a molecule or a molecular ion, would lower the index most along its bonds, and can halve the birefringence, though they hardly changed a carbonate's.", "The onsets rest on HSE06's gap, which is too narrow in such crystals, and leave out excitons, which lower a real edge and so take back much of that error, or reverse it. In our two tests, that gap lay 0.3 and 0.4 eV above the measured edge of absorption.", "Coordinates of k are in the reciprocal axes of the conventional cell.", "The remaining notes are on the crystal's structure and ground state.", "In a crystal of molecules, the gap in r²SCAN+rVV10 was typically 35 to 45% narrower than by G₀W₀ in our tests."], "caution": "Some of these results are doubtful; see the notes after them.", "values": {"refractive_index_at_long_wavelengths": 1.42, "electronic_permittivity": 2.02, "refractive_index_at_589_nm": 1.43, "refractive_index_at_589_nm_by_polarisation": {"at 53° from c": 1.37, "at 38° from c": 1.4, "at 42° from a": 1.5}, "birefringence_at_long_wavelengths": 0.126, "birefringence_at_589_nm": 0.132, "abbe_number": 100, "onset_of_direct_absorption_at_1_per_μm_eV": 7.44, "onset_above_band_gap_eV": 0.04, "onset_of_direct_absorption_at_10_per_μm_eV": 8.36, "direct_absorption_at_589_nm_per_μm": 0, "efficiency_of_an_ideal_solar_cell_0.5_μm_thick_by_direct_absorption_percent": 0.0}, "structure": {"cell": {"a": 4.661, "b": 7.259, "c": 7.699, "alpha": 79.25, "beta": 85.58, "gamma": 83.98}, "sites": [["C", "2i", 0.0584, 0.2631, 0.3589], ["C", "2i", 0.3585, 0.2305, 0.8415], ["O", "2i", 0.0517, 0.4172, 0.2211], ["O", "2i", 0.2413, 0.5434, 0.8273], ["O", "2i", 0.375, 0.4041, 0.7306], ["F", "2i", 0.0405, 0.885, 0.6871], ["F", "2i", 0.0872, 0.1928, 0.8867], ["F", "2i", 0.095, 0.6986, 0.4973], ["F", "2i", 0.3343, 0.2251, 0.3927], ["F", "2i", 0.4887, 0.1072, 0.7482], ["F", "2i", 0.494, 0.2205, 0.9892]], "relaxed_in": "r²SCAN+rVV10", "starting_structure": "a measured one from the Crystallography Open Database"}, "ground_state": {"method": "r²SCAN+rVV10", "program": "dft", "energy_above_hull_meV_per_atom": 185, "magnetic_order": "none"}, "notes_on_the_results": {"notes": ["Every transition is moved up by 1.93 eV, which makes the least direct gap 7.44 eV, as in HSE06. The band gap in HSE06 is 7.40 eV, and without phonons nothing is absorbed between the two.", "The transition across r²SCAN+rVV10's least direct gap, at a point near k = (0.45, 0.51, −0.23), is weak: its Kane energy 2|p|²/m is 0.08 eV, as a mean over polarisations. The first transition at that point whose mean Kane energy is 1 eV or more lies 2.50 eV higher.", "Some polarisation reaches 1 per μm at 7.44 eV, but from 9.32 to 9.70 eV none does, and only at 9.95 eV do they all. The first polarisation lies at 38° from a and the last at 54° from b, 75° apart. In between, the strongest absorption falls back to 0.00 per μm, at 8.08 eV.", "Up to 14 eV, the mean ε₂, smoothed by 0.1 eV, has peaks of 0.78 at 8.6 eV, 2.4 at 10.0 eV, 0.75 at 11.9 eV and 1.9 at 13.2 eV.", "A weaker band lies below the main absorption, and the onset at 1 per μm may be either's.", "The remaining notes are on the crystal's structure and ground state.", "Its volume ends 9% smaller than in the measured structure from which it began. The calculation leaves out thermal and zero-point expansion."]}, "run_times": {"this_property": ["HSE06 single point with band energies (22 atoms, 24 k-points, bands at 5 k-points): 21 s on 16 vCPUs (Intel Xeon).", "r²SCAN+rVV10 single point with independent-particle optics (22 atoms, 72 k-points, 36-point k-mesh for the optics, 131 bands, k·p interpolation between the k-points): 15 s on 16 vCPUs (Intel Xeon).", "r²SCAN+rVV10 single point with independent-particle optics (22 atoms, 72 k-points, 1 k-point for the optics, 42 empty bands): 8 s on 16 vCPUs (AMD EPYC).", "Together these used 12 vCPU-minutes."]}}